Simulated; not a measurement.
{"formula": "RbKSnCl4", "space_group": "I4mm", "property": "relaxed structure and formation energy", "method": {"name": "r²SCAN+rVV10", "program": "dft"}, "notes": ["A learned potential took the relaxation's first steps, and DFT finished it. No distortion of lower symmetry was looked for, except any that an order of spins or orbitals brings, so the crystal may be unstable against one.", "The values with spin–orbit coupling rest on a further run, with no atom moved. All the others leave it out.", "The hull is built from a list of measured and predicted phases of these elements, in the same method. Most of those were relaxed by a learned potential and then loosely by DFT, which in a few left the potential's cell as it was.", "A label such as Cl1 counts that element's sites, in the structure's order.", "The formation energy is relative to bcc Rb, bcc K, grey Sn and Cl₂ molecules.", "Our list of phases has no other structure of this formula, so none was compared.", "The gap of a halide in r²SCAN+rVV10 is typically 25 to 35% too narrow, by our tests.", "With spin–orbit coupling a gap in r²SCAN+rVV10 is usually too narrow, so it needn't be nearer the real one than the gap without."], "structure": {"cell": {"a": 5.456, "c": 16.166}, "sites": [["Rb", "2a", 0, 0, 0], ["K", "2a", 0, 0, 0.2747], ["Sn", "2a", 0, 0, 0.6386], ["Cl", "2a", 0, 0, 0.4609], ["Cl", "2a", 0, 0, 0.8056], ["Cl", "4b", 0, 0.5, 0.1452]], "relaxed_in": "r²SCAN+rVV10", "before_relaxation": {"source": "a calculated one from the Alexandria database", "space_group": "I4mm", "cell": {"a": 5.571, "c": 16.452}, "sites": [["Rb", "2a", 0, 0, 0], ["K", "2a", 0, 0, 0.2793], ["Sn", "2a", 0, 0, 0.6405], ["Cl", "2a", 0, 0, 0.4651], ["Cl", "2a", 0, 0, 0.8072], ["Cl", "4b", 0, 0.5, 0.1452]]}}, "values": {"formation_energy_eV_per_atom": -1.768, "energy_above_hull_meV_per_atom": 93, "cohesive_energy_eV_per_atom": 3.26, "band_gap_eV": 1.63, "gap_is_direct": true, "least_direct_gap_eV": 1.63, "density_g_per_cm3": 2.66, "volume_Å3_per_atom": 34.38, "magnetic_order": "none", "formation_energy_with_spin_orbit_eV_per_atom": -1.764, "band_gap_with_spin_orbit_eV": 1.45, "least_direct_gap_with_spin_orbit_eV": 1.45, "dimensions_of_bonding": 3, "is_polar": true, "nearest_neighbours_Å": {"Sn–Cl": 2.7, "K–Cl": 3.01, "Rb–Cl": 3.14}, "neighbours": {"Rb": "9 Cl (1 at 3.14, 4 at 3.60 and 4 at 3.91 Å)", "K": "9 Cl (1 at 3.01, 4 at 3.44 and 4 at 3.89 Å)", "Sn": "6 Cl (1 at 2.70, 4 at 2.73 and 1 at 2.87 Å) [SnCl₆ octahedron]", "Cl1": "1 Sn at 2.87 Å, 1 K at 3.01 Å and 4 Rb at 3.91 Å", "Cl2": "1 Sn at 2.70 Å, 1 Rb at 3.14 Å and 4 K at 3.89 Å", "Cl3": "2 Sn at 2.73 Å (175° apart), 2 K at 3.44 Å and 2 Rb at 3.60 Å"}, "lowest_mixture_of_other_formulas": [{"formula": "RbSnCl3", "space_group": "P2_1/c", "share_of_atoms": 0.714, "formation_energy_eV_per_atom": -1.691, "structure_is_by_analogy": true}, {"formula": "KCl", "space_group": "Fm-3m", "share_of_atoms": 0.286, "formation_energy_eV_per_atom": -2.288, "structure_is_from": "the Materials Project"}], "energy_above_that_mixture_meV_per_atom": 93}, "notes_on_the_results": {"notes": ["Through its 6 Cl, Sn shares corners with 4 Sn (Sn–Cl–Sn 175°). That count leaves out Rb and K.", "No moments survive from a start with parallel spins.", "The band gap is direct, at the zone-boundary point k = (0.5, 0.5, 0). Here k is in the reciprocal axes of the conventional cell."], "on_the_method": {"known_error": "On compounds with a large volume per atom in our tests, it missed measured formation enthalpies by 0.06 eV per atom and volumes by 1.7% on average. Its competing phases and elements may have used any of our builds. Put on one zero, their energies agreed within 0.13 meV per atom in nine of ten, but about one magnetic run in fifty ended in another state."}}, "run_times": {"relaxation_and_ground_state": ["The learned potential PET-MAD, first guess at the structure, which DFT may not use (7 atoms): 12 s on 4 vCPUs (AMD EPYC).", "r²SCAN+rVV10 single point, 3 runs (7 atoms): from 13 s (36 k-points, spin-polarised) to 17 s (147 k-points) on 4 vCPUs (Intel Xeon), summing to 44 s.", "r²SCAN+rVV10 relaxation (7 atoms, 36 k-points, 7 steps): 27 s on 4 vCPUs (Intel Xeon).", "r²SCAN+rVV10 single point with band energies, 4 runs (7 atoms, 36 k-points): from 10 s (bands at 6 k-points) to 28 s (bands at 52 k-points) on 4 vCPUs (Intel Xeon), summing to 77 s.", "r²SCAN+rVV10+SOC single point with band energies, 2 runs (7 atoms, 32 k-points): 7 s (bands at 10 k-points) and 14 s (with a search for the band edges over many further k-points) on 16 vCPUs (Intel Xeon).", "Together these used 16 vCPU-minutes."]}}